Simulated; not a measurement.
{"title": "A matched pair for the selective deposition of Mo: MoCl₅, with SiMe₃(NMe₂) as the inhibitor, on Mo(110) and on SiOCH", "precursor": "MoCl₅ [molybdenum pentachloride]", "inhibitor": "SiMe₃(NMe₂) [(dimethylamino)trimethylsilane]", "co-reactant": "H₂ [hydrogen]", "series": ["Selective deposition: MoCl₅ [molybdenum pentachloride], after each inhibitor, on two surfaces. The first is bare Mo(110), and the second is methylated amorphous SiO₂ (a model of SiOCH), with 2.8 Si–CH₃ and 1.4 OH per nm²", "Selective deposition: MoCl₅ [molybdenum pentachloride], after SiMe₃(NMe₂) [(dimethylamino)trimethylsilane], on two surfaces. The first is bare Mo(110), and the second is each member in turn"], "method": "Plane-wave PAW DFT, on periodic slabs. Learned potentials quenched any glass and proposed the poses and paths, and r²SCAN+rVV10 refined the lowest, so it gives the structures, bond lengths and charges. The other functionals' energies are single points on those structures, with hybrids only where the slab has a gap. A lower pose or path may exist, and only a few sorts of first reaction were searched. On a layer those were up to three sorts at what is left of the surface, and one attack on the inhibitor.", "known_errors": "Such calculations failed our test of whether they predict a measured selectivity. A kinetic rule, which we fixed beforehand, turned their energies into a call of growth on one surface, on the other, or with no selectivity. It was right for 22 of 50 published cases (44%), where always saying “no selectivity” is right for 25. Of the 25 selective cases it got 6 and had 3 backwards, and it called 9 of the other 25 selective. Where all the functionals agreed it was right for 19 of 38. On 24 further cases it got 11, as does that same guess. This tests the slabs, the energies and that rule together, and says nothing of any one energy's accuracy. The simpler comparisons of rates that are given here weren't tested themselves, and neither they nor the methods' agreement should be read as a forecast of whether or where a film grows. Each surface is one small, ideal patch, which is taken to stay as it is. A rate is that of the most reactive site that was found, however scarce, so a face with few such sites can seem as reactive as one with many. Steps, grain boundaries, dirt, later reactions, the precursor's decomposition in the gas and the growth of nuclei are left out, so a ratio of first steps' rates isn't a film's selectivity. This method's transition states missed our check against measurements: r²SCAN+rVV10 put 18 of 19, mostly of small molecules on silicon and metals, lower against the gas than experiments do, and was off by 0.38 eV on average (76% of their mean size, or 3.7 decades in a rate at 250 °C), and rev-vdW-DF2 by 0.30 eV (59%). A second check judged r²SCAN+rVV10's mean errors by pass marks that we fixed beforehand. Its measurements are mostly of small molecules, and its desorptions mostly of weakly bound ones, near 200 K. The 55 free-energy barriers to desorption from metals were 22% off, mostly too high, which passes, but is no better than guessing one value for all (rev-vdW-DF2 was 30% off, mostly too low, and misses). Without Au and Ag r²SCAN+rVV10's error is 32%, which would miss. The 31 on bare oxides and graphite were 18% off, which passes (rev-vdW-DF2 was 29% off, and misses). The 20 prefactors of desorption were 1.5 decades off, mostly too high, which only just passes, but is no better than guessing one value for all. The 16 free-energy barriers to a first reaction on metals were 26% off, mostly too low, which misses (rev-vdW-DF2 was 26% off, mostly too low, and misses). The 14 free-energy barriers to a layer's decomposition on metals were 51% off, mostly too high, which misses, and is no better than guessing one value for all (rev-vdW-DF2 was 50% off, and misses). The worst was four times too high, in a perfect layer that left its fragments no free site, and 3 more layers gave no value. The 10 chances that a precursor reacts at a collision were 4.2 decades off, too high in 8, which misses, and is no better than guessing one value for all (rev-vdW-DF2 was 4.0 decades off, too high in 8, and misses). About half of those references are our estimates from the dose that saturates a face, whereas the calculation is for its best site. The 12 chances that H₂ or CH₄ reacts at a collision with a metal were 1.6 decades off, too high in 12, which passes (rev-vdW-DF2 was 1.0 decades off, too high in 10, and passes). The 43 full layers' densities were 27% off, which misses. On metals the outcome was right for 42 of 43 molecules that react on heating, and 18 of 27 that leave whole, which misses. Another 5 of its slowest cases hadn't ended. No rate was checked for a precursor of Mo, Ru or Hf, on a native oxide, or for any precursor on a layer. The SiOCH slab may not be in its lowest form. ", "definitions": "Energies are electronic ones, in eV, with no zero-point term. A binding energy, a top and a reaction energy count from the surface and the molecule apart, and are negative where they lie lower. A reaction's top is its highest saddle, or what stands in for one, and its products may lie higher still. Its barrier is that top above the whole molecule's bound state, as it's given. No barrier was searched between that state and the gas or a path's start, so the desorption barrier is taken as the binding's size. A reaction's values are those of the site where its path was followed, and its product may lie lower at another. A table of the fastest reaction's rates takes each method's own fastest at each temperature. But on a layer each reaction's way in from the gas was followed too, and gives the top where it's the harder step. A layer's loss counts from the intact layer, with any co-reactant apart. It's that of one of the better-held molecules, so a weaker one may go sooner, and the last ones later. A method that has no value for it is given r²SCAN+rVV10's in the fates. Those and the uptakes are a freshly dosed layer's, before any co-reactant. A star marks what is bound to the surface, and ·H a molecule or ligand that has taken up a hydrogen.", "rates": {"about": "Rates are by transition-state theory, from each named method's energies on r²SCAN+rVV10's structures, with a value for each temperature. The spread is the range of the methods' logarithms. rev-vdW-DF2 and optB88-vdW are close kin, so their agreement shows little. Gases are ideal, with their translation, rigid rotation, symmetry number and spin. Calculated vibrations are r²SCAN+rVV10's harmonic ones, of the whole molecule and of the surface's light atoms that it engages. A small imaginary one counts as real, and any under 50 cm⁻¹ is raised to that. Vibrations from the clean face are r²SCAN+rVV10's harmonic ones for the same sort of state without the inhibitor, so they leave out any entropy that crowding takes. Estimated vibrations come from a rule of ours, which turns a gas's rigid motions into soft vibrations and is fitted to calculated ones, so their prefactors are only typical ones. On 919 calculated states, most of them outside that fit, it misses the free energy's thermal part by 12% on average (about 13-fold in a rate at 280 °C), and by far more with bulky ligands, so it's shifted to match a like calculated state where there is one. Every site is taken to cover 0.2 nm², to match the calculated one, to ignore its neighbours and to trap each molecule that strikes it while it's empty. Desorption follows from that by detailed balance. “At once” marks a constant over kT/h, about 10¹³ s⁻¹, where this theory fails and no spread is given. A reaction's rate is how fast an unreacted site is converted for good, if that were its only reaction. A product can fall back until its by-product leaves, or until a further step uses it up, which is assumed to take a second. Only the time that a site spends unreacted is counted, so a rate can exceed that step's. A reaction with no barrier, whose product lies below the bound molecule, is taken straight from the gas, with no wait as that molecule, so its rate is an upper limit. A layer's group that leaves as a molecule counts as lost only once it's in the gas. An H atom that splits off an arriving molecule on a metal is assumed not to return. The rate includes the wait for a molecule, so it can't exceed the collisions, and methods that all reach that limit may still differ on the barrier. Tunnelling, other conformers and a weakly bound molecule's free gliding are left out, so the spread isn't the whole error. These are single steps on an ideal face, and not rates of growth.", "celsius": [250, 400, 550], "pressures_Pa": {"inhibitor": 100, "co-reactant": 100}}, "surfaces": {"Mo(110)": {"is": "bare Mo(110)", "work_function_eV": {"r²SCAN+rVV10": 4.74}}, "SiOCH": {"is": "methylated amorphous SiO₂ (a model of SiOCH), with 2.8 Si–CH₃ and 1.4 OH per nm²", "note": "This is one patch of 1.5 nm² of one glass, whose sites differ from each other and from other patches'. It has strained small rings, and hollows about 5 Å deep. Its methyls are all on top, where a real low-k film also has them inside, and often pores.", "slab's_band_edges_from_the_vacuum_eV": {"r²SCAN+rVV10": {"highest_filled": -7.73, "lowest_empty": -1.43}, "HSE06-D3(BJ)": {"highest_filled": -8.57, "lowest_empty": -1.24}}}}, "precursor_on_the_clean_surfaces": {"Mo(110)": {"cell": "1.12 nm², 64 atoms before the gas, 3×3 k-points and 510 eV", "doubts": ["Some of these results are doubtful; see the notes after them."], "whole_molecule": {"held_by": "4 bonds between its Mo and the face's Mo and 8 bonds between its Cl and the face's Mo", "shortest_distances_Å": {"its Mo to the face's Mo": 2.58, "its Cl to the face's Mo": 2.41}, "its_most_stretched_bond": "Mo–Cl, by 16%", "bader_charge_of_the_bound_molecule_e": -1.8, "binding_energy_eV": {"r²SCAN+rVV10": -6.78, "rev-vdW-DF2": -6.31, "optB88-vdW": -6.23, "spread": "0.55 eV (8%)"}, "vibrations": "calculated", "desorption": {"log10_prefactor_per_second_at_400_C": 17.4, "log10_rate_constant_per_second": {"r²SCAN+rVV10": [-46.6, -32.3, -23.3], "rev-vdW-DF2": [-42.0, -28.8, -20.4], "optB88-vdW": [-41.3, -28.2, -19.9], "spread": [5.3, 4.1, 3.4]}}}, "fastest_reaction_by_r²SCAN+rVV10_at_400_C": {"equation": "MoCl₅ → MoCl₄* + Cl*", "doubts": ["Some of these results are doubtful; see the notes after them."], "sort": "scission of its Mo–Cl bond", "bader_charge_of_the_gas's_atoms_at_its_end_e": -2.19, "reaction_energy_eV": {"r²SCAN+rVV10": -7.56, "rev-vdW-DF2": -6.98, "optB88-vdW": -6.85, "spread": "0.71 eV (9%)"}, "vibrations": "calculated", "notes_on_the_results": {"doubts": ["No barrier was found on the path to its product, so its rate is an upper limit."]}}, "notes_on_the_results": {"doubts": ["The search for poses also met a reacted state (MoCl₅ → MoCl₃* + Cl* + Cl*) at about -7.7 eV in r²SCAN+rVV10, below the bound molecule and every product on the surface that is given. No path to it is given, so the molecule may be held more firmly than these values and rates suggest."]}}, "SiOCH": {"cell": "1.45 nm², 109 atoms before the gas, 1×1 k-points and 540 eV", "whole_molecule": {"held_by": "1 bond between its Mo and the face's O and 1 hydrogen bond between its Cl and the face's H", "shortest_distances_Å": {"its Mo to the face's O": 2.27, "its Cl to the face's H": 2.47}, "its_most_stretched_bond": "Mo–Cl, by 5%", "bader_charge_of_the_bound_molecule_e": -0.06, "binding_energy_eV": {"r²SCAN+rVV10": -0.8, "rev-vdW-DF2": -0.65, "optB88-vdW": -0.86, "HSE06-D3(BJ)": -0.87, "spread": "0.22 eV (27%)"}, "vibrations": "calculated", "desorption": {"log10_prefactor_per_second_at_400_C": 17.2, "log10_rate_constant_per_second": {"r²SCAN+rVV10": [10.8, 12.3, 13.1], "rev-vdW-DF2": [12.3, "at once", "at once"], "optB88-vdW": [10.3, 11.8, 12.8], "HSE06-D3(BJ)": [10.1, 11.7, 12.7], "spread": [2.2, null, null]}}}, "fastest_reaction_by_r²SCAN+rVV10_at_400_C": {"equation": "O–H* + MoCl₅ → O–MoCl₄* + HCl", "sort": "exchange of its Cl with the face's O–H", "lengths_at_its_top_Å": {"O–H, parting": 1.3, "H–Cl, forming": 1.47, "Mo–O, forming": 1.99}, "reaction_energy_with_the_by_product_in_the_gas_eV": {"r²SCAN+rVV10": -0.33, "rev-vdW-DF2": -0.28, "optB88-vdW": -0.42, "HSE06-D3(BJ)": -0.54, "spread": "0.26 eV (79%)"}, "desorption_barrier_of_the_by_product_eV": {"r²SCAN+rVV10": 0.28, "rev-vdW-DF2": 0.27, "optB88-vdW": 0.37, "HSE06-D3(BJ)": 0.33, "spread": "0.10 eV (36%)"}, "vibrations": "calculated", "log10_prefactor_per_second_at_400_C": 12.5}}}, "inhibitor_on_the_clean_surfaces": {"Mo(110)": {"cell": "1.12 nm², 64 atoms before the gas, 3×3 k-points and 510 eV", "whole_molecule": {"held_by": "1 bond between its N and the face's Mo", "shortest_distances_Å": {"its N to the face's Mo": 2.45}, "its_most_stretched_bond": "Si–N, by 5%", "bader_charge_of_the_bound_molecule_e": -0.12, "binding_energy_eV": {"r²SCAN+rVV10": -1.33, "rev-vdW-DF2": -1.1, "optB88-vdW": -1.15, "spread": "0.23 eV (17%)"}, "vibrations": "calculated", "desorption": {"log10_prefactor_per_second_at_400_C": 18.3, "log10_rate_constant_per_second": {"r²SCAN+rVV10": [6.1, 8.9, 10.6], "rev-vdW-DF2": [8.4, 10.6, 12.0], "optB88-vdW": [7.9, 10.3, 11.7], "spread": [2.3, 1.7, 1.4]}}}, "fastest_reaction_by_r²SCAN+rVV10_at_400_C": {"equation": "SiMe₃(NMe₂) → C₅H₁₄NSi* + H*, by C–H scission", "doubts": ["Some of these results are doubtful; see the notes after them."], "sort": "scission of one of its C–H bonds", "lengths_at_its_top_Å": {"C–H, parting": 1.43}, "bader_charge_of_the_gas's_atoms_at_its_end_e": -1.11, "reaction_energy_eV": {"r²SCAN+rVV10": -2.35, "rev-vdW-DF2": -2.03, "optB88-vdW": -1.97, "spread": "0.38 eV (16%)"}, "vibrations": "calculated", "log10_prefactor_per_second_at_400_C": 12.0, "notes_on_the_results": {"doubts": ["By r²SCAN+rVV10 at 400 °C its H could return within a second, so its rate holds only if that H is carried off.", "Its reaction energy is that of a lower form of the product, to which no way was calculated."]}}, "other_reactions": [{"equation": "SiMe₃(NMe₂) → SiC₄H₁₂N* + CH₃*", "doubts": ["Some of these results are doubtful; see the notes after them."], "r²SCAN+rVV10": {"reaction_energy_eV": -2.36}, "notes_on_the_results": {"doubts": ["At 400 °C its product mostly falls back.", "Its reaction energy is that of a lower form of the product, to which no way was calculated."]}}, {"equation": "SiMe₃(NMe₂) → SiMe₃* + NMe₂*", "doubts": ["Some of these results are doubtful; see the notes after them."], "r²SCAN+rVV10": {"reaction_energy_eV": -2.42}, "notes_on_the_results": {"doubts": ["No path was found.", "On its path the molecule comes near its periodic image, so the values include that contact."]}}]}, "SiOCH": {"cell": "1.45 nm², 109 atoms before the gas, 1×1 k-points and 540 eV", "whole_molecule": {"held_by": "1 hydrogen bond between its N and the face's H", "shortest_distances_Å": {"its N to the face's H": 1.68}, "bader_charge_of_the_bound_molecule_e": 0.08, "binding_energy_eV": {"r²SCAN+rVV10": -0.84, "rev-vdW-DF2": -0.79, "optB88-vdW": -0.98, "HSE06-D3(BJ)": -0.88, "ωB97M-V": -0.82, "spread": "0.19 eV (23%)"}, "vibrations": "calculated", "desorption": {"log10_prefactor_per_second_at_400_C": 18.0, "log10_rate_constant_per_second": {"r²SCAN+rVV10": [11.0, 12.6, "at once"], "rev-vdW-DF2": [11.5, 13.0, "at once"], "optB88-vdW": [9.7, 11.5, 12.7], "HSE06-D3(BJ)": [10.6, 12.3, "at once"], "ωB97M-V": [12.7, "at once"]}}}, "fastest_reaction_by_r²SCAN+rVV10_at_400_C": {"equation": "O–H* + SiMe₃(NMe₂) → O–SiMe₃* + HNMe₂", "sort": "exchange of its NMe₂ with the face's O–H", "lengths_at_its_top_Å": {"O–H, parting": 1.65, "H–N, forming": 1.05, "Si–O, forming": 2.31}, "reaction_energy_with_the_by_product_in_the_gas_eV": {"r²SCAN+rVV10": -1.0, "rev-vdW-DF2": -0.93, "optB88-vdW": -1.06, "HSE06-D3(BJ)": -1.07, "ωB97M-V": -1.02, "spread": "0.14 eV (14%)"}, "desorption_barrier_of_the_by_product_eV": {"r²SCAN+rVV10": 0.41, "rev-vdW-DF2": 0.4, "optB88-vdW": 0.57, "HSE06-D3(BJ)": 0.46, "ωB97M-V": 0.45, "spread": "0.17 eV (41%)"}, "vibrations": "calculated", "log10_prefactor_per_second_at_400_C": 11.9}}}, "inhibitor_layers": {"Mo(110)": {"form": "a layer of SiC₅H₁₄N from SiMe₃(NMe₂), held by C–Mo and N–Mo bonds (SiMe₃(NMe₂) → SiC₅H₁₄N* + ½ H₂)", "molecules_in_the_cell": 3, "molecules_per_nm2": 2.0, "height_Å": 5.5, "bonds_to_the_face": {"C–Mo": {"for_each_molecule": 2.3, "mean_Å": 2.36}, "N–Mo": {"for_each_molecule": 1.0, "mean_Å": 2.44}}, "share_of_the_face_hidden_from_above": 0.82, "widest_opening_from_above_Å": 1.9, "widest_opening_with_one_missing_Å": 7.2, "energy_of_adding_the_first_eV": {"r²SCAN+rVV10": -1.64, "rev-vdW-DF2": -1.46, "optB88-vdW": -1.42, "spread": "0.22 eV (13%)"}, "loss_by_heat": {"equation": "C₅H₁₄NSi* → CH₂* + C₄H₁₂NSi*", "doubts": ["Only the scission of one of each molecule's Si–C bonds was searched. Its other bonds may part far sooner.", "Some of these results are doubtful; see the notes after them."], "reaction_energy_eV": {"r²SCAN+rVV10": -0.34, "rev-vdW-DF2": -0.27, "optB88-vdW": -0.13, "spread": "0.21 eV (62%)"}, "vibrations": "calculated and estimated", "log10_rate_of_crossing_its_top_per_molecule_per_second": {"r²SCAN+rVV10": [10.1, 10.6, 11.0], "rev-vdW-DF2": [10.3, 10.8, 11.1], "optB88-vdW": [9.4, 10.1, 10.5], "spread": [0.9, 0.7, 0.6]}, "notes_on_the_results": {"doubts": ["By r²SCAN+rVV10 at 400 °C its product mostly falls back, so its rate of crossing is an upper limit on its decomposing by this path.", "In C₅H₁₄NSi* → CH₂* + C₄H₁₂NSi* nothing was followed to the gas. Its products lie where the path ended, which may be far above their lowest places. So the molecule may decompose nearly as fast as it crosses that top."]}}, "loss_by_H₂": {"equation": "C₅H₁₄NSi* + H₂ → SiMe₃(NMe₂) + H*", "doubts": ["Some of these results are doubtful; see the notes after them."], "reaction_energy_with_the_by_product_in_the_gas_eV": {"r²SCAN+rVV10": 0.46, "rev-vdW-DF2": 0.46, "optB88-vdW": 0.58, "spread": "0.12 eV (26%)"}, "vibrations": "calculated", "notes_on_the_results": {"doubts": ["Its path passes through a minimum at -1.47 eV in r²SCAN+rVV10, and its rate includes the wait there, with another state's vibrations standing in for that minimum's.", "This is of H₂'s binding. The bound molecule has a bond far longer than in the gas (H–H, by 25%), so it's only loosely called whole.", "The layer is crowded, in that its weakest molecule gains 0.4 eV less than a lone one in r²SCAN+rVV10. Any one molecule's loss can relieve that, so a fast loss may only thin the layer."]}}}, "SiOCH": {"form": "a layer of SiC₃H₉ from SiMe₃(NMe₂), held by Si–O bonds, in place of some of the face's H (SiMe₃(NMe₂) + H* → SiC₃H₉* + C₂H₇N)", "doubts": ["Some of these results are doubtful; see the notes after them."], "molecules_in_the_cell": 1, "molecules_per_nm2": 0.7, "height_Å": 3.1, "bonds_to_the_face": {"Si–O": {"for_each_molecule": 1.0, "mean_Å": 1.65}}, "share_of_the_face_hidden_from_above": 0.2, "widest_opening_from_above_Å": 10.4, "face's_protons_left_in_the_cell": {"O–H": 1}, "energy_of_adding_the_first_eV": {"r²SCAN+rVV10": -1.0, "rev-vdW-DF2": -0.94, "optB88-vdW": -1.09, "HSE06-D3(BJ)": -1.1, "ωB97M-V": -1.03, "spread": "0.16 eV (16%)"}, "loss_by_H₂": {"equation": "C₃H₉Si* + H₂ → C₃H₁₀Si + H*", "reaction_energy_with_the_by_product_in_the_gas_eV": {"r²SCAN+rVV10": 1.37, "rev-vdW-DF2": 1.31, "optB88-vdW": 1.5, "HSE06-D3(BJ)": 1.38, "ωB97M-V": 1.38, "spread": "0.19 eV (14%)"}, "vibrations": "calculated"}, "notes_on_the_results": {"doubts": ["The layer that we call full hides 20% of the face, not counting the face's own groups, and has an opening 10.4 Å wide. One more molecule can be added, and only our criterion on its energy stops the layer there."]}}}, "precursor_on_a_full_layer": {"SiOCH": {"cell": "1.45 nm², with 121 atoms in the slab and its layer, 1×1 k-points and a cutoff of 540 eV", "whole_molecule": {"held_by": "no bond or hydrogen bond, going by distances", "shortest_distances_Å": {"its Cl to the face's H": 2.75}, "height_of_its_Mo_above_the_undisturbed_layer's_highest_heavy_atom_Å": -0.6, "bader_charge_of_the_bound_molecule_e": 0.0, "binding_energy_eV": {"r²SCAN+rVV10": -0.55, "rev-vdW-DF2": -0.48, "optB88-vdW": -0.74, "HSE06-D3(BJ)": -0.75, "spread": "0.27 eV (49%)"}, "vibrations": "estimated", "desorption": {"log10_rate_constant_per_second": {"r²SCAN+rVV10": [12.6, "at once", "at once"], "rev-vdW-DF2": ["at once", "at once", "at once"], "optB88-vdW": [10.8, 12.1, 12.9], "HSE06-D3(BJ)": [10.7, 12.0, 12.8]}}}, "fastest_reaction_by_r²SCAN+rVV10_at_400_C": {"equation": "O–[C₃H₉Si]* + MoCl₅ → O–MoCl₄* + [C₃H₉Si]Cl, where the inhibitor's group is in square brackets", "sort": "an attack across the Si–O bond that anchors the inhibitor", "lengths_at_its_top_Å": {"Si–O, parting": 2.37, "Si–Cl, forming": 2.48, "Mo–O, forming": 2.16}, "desorption_barrier_of_the_by_product_eV": {"r²SCAN+rVV10": 0.5, "rev-vdW-DF2": 0.43, "optB88-vdW": 0.68, "HSE06-D3(BJ)": 0.57, "spread": "0.25 eV (50%)"}, "vibrations": "estimated", "log10_prefactor_per_second_at_400_C": 11.8}, "other_reactions": [{"equation": "O–H* + MoCl₅ → O–MoCl₄* + HCl"}]}}, "precursor_on_a_layer_with_one_molecule_missing": {"Mo(110)": {"note": "These take the layer as given, though r²SCAN+rVV10 doesn't show it to stay at 250 or 400 or 550 °C.", "cell": "1.54 nm², with 130 atoms in the slab and its layer, 2×2 k-points and a cutoff of 510 eV", "not_searched": ["No further reaction was searched, since in the learned potential the precursor reacts freely with the face itself."], "whole_molecule": {"held_by": "bonding of its Mo to the face's Mo and bonding of its Cl to the face's Mo", "shortest_distances_Å": {"its Cl to the face's Mo": 2.45, "its Mo to the face's Mo": 2.63}, "height_of_its_Mo_above_the_undisturbed_layer's_highest_heavy_atom_Å": -2.5, "bader_charge_of_the_bound_molecule_e": -1.97, "binding_energy_eV": {"r²SCAN+rVV10": -7.35, "rev-vdW-DF2": -6.75, "optB88-vdW": -6.74, "spread": "0.61 eV (8%)"}, "vibrations": "estimated", "desorption": {"log10_prefactor_per_second_at_400_C": 18.1, "log10_rate_constant_per_second": {"r²SCAN+rVV10": [-51.4, -35.9, -26.1], "rev-vdW-DF2": [-45.7, -31.4, -22.4], "optB88-vdW": [-45.6, -31.4, -22.4], "spread": [5.8, 4.5, 3.7]}}}, "fastest_reaction_by_r²SCAN+rVV10_at_400_C": {"equation": "MoCl₅ → MoCl₄* + Cl*", "doubts": ["Some of these results are doubtful; see the notes after them."], "sort": "scission of its Mo–Cl bond", "reaction_energy_eV": {"r²SCAN+rVV10": -7.4, "rev-vdW-DF2": -6.86, "optB88-vdW": -6.82, "spread": "0.58 eV (8%)"}, "vibrations": "from the clean face and estimated", "notes_on_the_results": {"doubts": ["No barrier was found on the path to its product, so its rate is an upper limit.", "That nothing hinders its way from the gas is the learned potential's finding alone."]}}, "other_reactions": [{"equation": "MoCl₅ → its products* (Mo–Cl parted)", "doubts": ["Some of these results are doubtful; see the notes after them."], "r²SCAN+rVV10": {"reaction_energy_eV": -7.59}, "notes_on_the_results": {"doubts": ["No barrier was found.", "That nothing hinders its way from the gas is the learned potential's finding alone."]}}]}, "SiOCH": "The cell holds one molecule, so this is the clean surface."}, "comparison": {"about": "These are calculated steps on ideal slabs, and no forecast of whether or where a film grows, even where the methods agree. A rule that we built on such steps called 22 of 50 published cases of selective deposition rightly (44%), where always saying “no selectivity” gets 25. What follows comes from the same states as the rates above. The precursor's uptake is how often an empty site gains it for at least a second. Where the bound molecule stays that long, every collision is assumed to count, less any that a calculated saddle before that state turns back. Otherwise it's the collisions times the chance of its likeliest reaction that leaves its central atom there. It has a range where a product can fall back or carry that atom off, or where the whole molecule, if it ignored its neighbours, would fill most sites but leaves within a second, as the further step that uses that state up takes a second or no time. Where r²SCAN+rVV10 has a by-product leave within that second, its calculated exit is the further step, and gives no range. By our own criterion the inhibitor stays where a lone molecule takes the layer's form within 100 s at 100 Pa, and then can't return to the gas within a second. A form that loses an H to a metal, or an acidic one to a bare metallic nitride's N or a metal's adsorbed O (whose hop to the metal is assumed), stays instead unless it's over 0.2 eV uphill in free energy, with that H adsorbed or gone as H₂ at 0.1 Pa, and always where we lack the H's energy. The layer is then taken to be complete, unless heat removes one of its molecules, or takes one over the top of a scission on a metal (other than a β hydrogen's), within a second, which may only thin it, and the precursor then has no rate. Nor has it where a form that wouldn't last crosses such a top, or loses one of two fragments other than H, sooner than it returns to the gas. Otherwise, where no form stays the surface is taken to be clean, though a few molecules may still break there, and where only another form does, whose layer wasn't calculated, the precursor has no rate. A layer is full by our own cut-off on what a further molecule gains, and a missing molecule's site is as it was before the inhibitor came. Further bonds, cross-links and reactions of a molecule's leftover ligands are left out, and only a few sorts of loss were searched. A form that has given off a by-product is assumed not to return, though on a hydroxylated oxide it might, by taking a neighbouring OH's proton.", "the_inhibitor's_fate": {"Mo(110)": {"note": "These leave out a possible way of decomposing, which wasn't searched.", "r²SCAN+rVV10": ["thins or decomposes", "thins or decomposes", "thins or decomposes"], "rev-vdW-DF2": ["thins or decomposes", "thins or decomposes", "thins or decomposes"], "optB88-vdW": ["thins or decomposes", "thins or decomposes", "thins or decomposes"]}, "SiOCH": {"note": "These leave out its decomposition, which has no calculated rate.", "r²SCAN+rVV10": ["stays", "stays", "stays"], "rev-vdW-DF2": ["stays", "stays", "stays"], "optB88-vdW": ["stays", "stays", "stays"], "HSE06-D3(BJ)": ["stays", "stays", "stays"], "ωB97M-V": ["stays", "stays", "stays"]}}, "log10_of_the_precursor's_uptake_on_Mo(110)_over_that_on_SiOCH": {"without the inhibitor": {"r²SCAN+rVV10": [3.3, 3.7, 3.9], "rev-vdW-DF2": [4.2, 4.3, 4.4], "optB88-vdW": [2.3, 2.9, 3.2], "spread": [1.9, 1.4, 1.2]}}, "at_400_C": {"without the inhibitor": "By r²SCAN+rVV10, on Mo(110) the precursor binds by 6.8 eV and stays, and is assumed to be taken up at every collision, which is an upper limit, as any barrier on its way in is left out. On SiOCH the precursor is taken up by reacting (O–H* + MoCl₅ → O–MoCl₄* + HCl), at about 10^0 s⁻¹. Its calculated uptake is at least tenfold faster on Mo(110) by all 3 methods. It's over 1 s⁻¹ on both by r²SCAN+rVV10 and optB88-vdW."}}, "run_times": {"about": "Measured hours of all the calculations that this pair draws on, most of which other records share. A card is a GPU.", "programs": ["dft", "dft", "PET-MAD-S 1.6.0", "simple-dftd3 1.7"], "r²SCAN+rVV10": {"core_hours": 1488.92}, "rev-vdW-DF2": {"core_hours": 119.48}, "optB88-vdW": {"core_hours": 111.49}, "HSE06-D3(BJ)": {"core_hours": 0.38, "card_hours": 0.16}, "ωB97M-V": {"core_hours": 0.68, "card_hours": 0.16}, "searches, and other runs": {"core_hours": 404.07, "card_hours": 0.14}}}